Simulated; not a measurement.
{"formula": "Cs3YBi2S6", "space_group": "C2/m", "property": "effective masses", "method": {"name": "r²SCAN+rVV10 without spin–orbit coupling or phonons, as the bare bands' conductivity masses, averaged over each edge's carriers at 300 K", "program": "The DFT code and BoltzTraP2 26.3.1", "known_error": "Without spin–orbit coupling, masses in compounds of Tl, Pb, Bi, Po or At can be far off, and in our tests on two lead chalcogenides were about four times the measured ones or more."}, "notes": ["A carrier's mass is the harmonic mean over directions.", "The distance to the next band is the least at one k-point, among the states within 0.1 eV of the edge.", "Spin–orbit coupling on its heavy atoms can change the masses markedly.", "Coordinates of k are in the reciprocal axes of the conventional cell.", "The remaining notes are on the crystal's structure and ground state.", "Without spin–orbit coupling, the gap in r²SCAN+rVV10 of a compound of Pb, Bi or Po can be far wider than the real one, as it is in PbTe and Bi₂Te₃.", "With spin–orbit coupling a gap in r²SCAN+rVV10 is usually too narrow, so it needn't be nearer the real one than the gap without."], "structure": {"cell": {"a": 7.159, "b": 12.4, "c": 8.362, "beta": 106.59}, "sites": [["Cs", "2a", 0, 0, 0], ["Cs", "4g", 0, 0.3307, 0], ["Y", "2d", 0, 0.5, 0.5], ["Bi", "4h", 0, 0.1665, 0.5], ["S", "4i", 0.2376, 0, 0.6889], ["S", "8j", 0.2253, 0.3372, 0.6878]], "relaxed_in": "r²SCAN+rVV10", "starting_structure": "a calculated one from the Alexandria database"}, "values": {"electron_mass_mₑ": 0.59, "electron_masses_by_direction_mₑ": {"at 3° from a": 0.4, "along b": 0.45, "at 3° from the normal to the ab plane": 3.4}, "electron_density_of_states_mass_mₑ": 0.78, "effective_density_of_conduction_states_at_300_K_per_cm3": 1.7e+19, "conduction_bottom_at": "zone-boundary point k = (0, 0, 0.5)", "distance_to_the_next_conduction_band_eV": 0.91, "hole_mass_mₑ": 1.2, "hole_masses_by_direction_mₑ": {"at 5° from a": 0.79, "along b": 0.96, "at 5° from the normal to the ab plane": 6.0}, "hole_density_of_states_mass_mₑ": 3.1, "effective_density_of_valence_states_at_300_K_per_cm3": 1.4e+20, "valence_top_at": "near k = (0.07, 0, −0.32)", "distance_to_the_next_valence_band_eV": 0.24}, "ground_state": {"method": "r²SCAN+rVV10", "program": "dft", "energy_above_hull_meV_per_atom": 0, "magnetic_order": "none"}, "notes_on_the_results": {"notes": ["The valence band comes within 0.02 eV of its top at the zone-boundary point k = (0, 0, 0.5) too."]}, "run_times": {"this_property": ["r²SCAN+rVV10 single point with band energies, 5 runs (12 atoms, 24 k-points): from 8 s (bands at 55 k-points) to 26 s (bands at 320 k-points) on 16 vCPUs, summing to 74 s.", "r²SCAN+rVV10 single point with band energies (12 atoms, 24 k-points, bands at 1 k-point): 17 s on 4 vCPUs (Intel Xeon).", "BoltzTraP2, band interpolation and Boltzmann transport (12 atoms, 3 bands, 553 irreducible k-points): 8 s on 4 vCPUs (AMD EPYC).", "Together these used 21 vCPU-minutes."]}}